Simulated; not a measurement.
{"formula": "Cs4MnS4", "space_group": "P4_2/nmc", "property": "relaxed structure and formation energy", "method": {"name": "r²SCAN+rVV10", "program": "dft"}, "notes": ["A learned potential took the relaxation's first steps, and DFT finished it. No distortion of lower symmetry was looked for, except any that an order of spins or orbitals brings, so the crystal may be unstable against one.", "The hull is built from a list of measured and predicted phases of these elements, in the same method. Most of those were relaxed by a learned potential and then loosely by DFT, which in a few left the potential's cell as it was.", "In our tests the cohesive energies of 22 transition metals missed by 0.4 eV per atom on average, and a compound carries its elements' errors in proportion.", "The formation energy is relative to bcc Cs, antiferromagnetic δ-Mn (lower in r²SCAN+rVV10 than its usual form) and orthorhombic S₈.", "Our list of phases has no other structure of this formula, so none was compared.", "r²SCAN+rVV10 can choose the wrong magnetic order, or give one to a crystal that really has none."], "caution": "Some of these results are doubtful; see the notes after them.", "values": {"formation_energy_eV_per_atom": -1.219, "energy_above_hull_meV_per_atom": 56, "cohesive_energy_eV_per_atom": 3.32, "band_gap_eV": 0.2, "gap_is_direct": true, "least_direct_gap_eV": 0.2, "density_g_per_cm3": 3.73, "volume_Å3_per_atom": 35.32, "magnetic_order": "ferromagnetic", "kind_of_order_is_decided_in_this_method": false, "net_moment_μB_per_formula_unit": 3.0, "dimensions_of_bonding": 3, "is_polar": false, "nearest_neighbours_Å": {"Mn–S": 2.2, "Cs–S": 3.5}, "neighbours": {"Cs": "6 S at 3.50 to 3.71 Å and 1 Mn at 3.65 Å", "Mn": "4 S at 2.20 Å [MnS₄ tetrahedron, angles 106 to 117°]", "S": "1 Mn at 2.20 Å and 6 Cs at 3.50 to 3.71 Å"}, "lowest_mixture_of_other_formulas": [{"formula": "Cs2MnS2", "space_group": "Ibam", "share_of_atoms": 0.556, "formation_energy_eV_per_atom": -1.367, "structure_is_from": "the Materials Project"}, {"formula": "Cs2S2", "space_group": "Pbam", "share_of_atoms": 0.444, "formation_energy_eV_per_atom": -1.16, "structure_is_by_analogy": true}], "energy_above_that_mixture_meV_per_atom": 56}, "structure": {"origin_choice": 2, "cell": {"a": 9.512, "c": 7.028}, "sites": [["Cs", "8g", 0.25, 0.0311, 0.6026], ["Mn", "2a", 0.75, 0.25, 0.75], ["S", "8g", 0.25, 0.5525, 0.0877]], "relaxed_in": "r²SCAN+rVV10", "before_relaxation": {"source": "a calculated one from the Alexandria database", "space_group": "P4_2/nmc", "origin_choice": 2, "cell": {"a": 9.694, "c": 7.178}, "sites": [["Cs", "8g", 0.25, 0.0275, 0.5958], ["Mn", "2a", 0.75, 0.25, 0.75], ["S", "8g", 0.25, 0.5556, 0.0887]]}}, "notes_on_the_results": {"notes": ["The Cs₂S₂ in the mixture lies 13 meV per atom below a measured form, which is in space group Immm (COD 1529661).", "The relaxed crystal is itself among the listed phases, one from Alexandria.", "The magnetic order is undecided, since the lowest states are too close to rank with confidence.", "The gap depends on the order: in r²SCAN+rVV10 and on the same k-points, another state, with opposed spins and no net moment, has a gap that is 0.10 eV wider.", "A distortion to a lower symmetry strains the crystal by up to 1.1% and shifts atoms by up to 0.09 Å, which is averaged out in the structure that is given.", "The band gap is direct, at M. Both edges of the gap belong to the majority spin.", "Calculated moments can open a gap as narrow as this crystal's in one that is really a metal, as r²SCAN's do in TaSe₂, though a real gap may also be wider."], "on_the_method": {"known_error": "On compounds with a large volume per atom in our tests, it missed measured formation enthalpies by 0.06 eV per atom and volumes by 1.7% on average. Its competing phases and elements may have used any of our builds. Put on one zero, their energies agreed within 0.13 meV per atom in nine of ten, but about one magnetic run in fifty ended in another state."}}, "run_times": {"relaxation_and_ground_state": ["The learned potential PET-OMat, first guess at the structure, which DFT may not use (18 atoms): 6 s on 4 vCPUs (AMD EPYC).", "r²SCAN+rVV10 single point, 2 runs (18 atoms): 17 s (72 k-points, light settings) and 24 s (16 k-points, spin-polarised) on 4 vCPUs (Intel Xeon).", "r²SCAN+rVV10 single point, 13 runs (spin-polarised): from 13 s (18 atoms, 72 k-points, light settings) to 52 s (72 atoms, 16 k-points, light settings) on 16 vCPUs, summing to 5.1 min.", "r²SCAN+rVV10 relaxation, 10 runs (spin-polarised): from 23 s (18 atoms, 72 k-points, 2 steps) to 98 s (36 atoms, 32 k-points, 7 steps) on 16 vCPUs, summing to 8.1 min.", "r²SCAN+rVV10 single point with band energies, 2 runs (18 atoms, 64 k-points, spin-polarised): 10 s (bands at 8 k-points) and 32 s (bands at 55 k-points) on 16 vCPUs.", "Together these used 3.8 vCPU-hours."]}}